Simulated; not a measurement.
{"film": "amorphous In–Sn–Zn oxide (In:Sn:Zn = 3:1:2)", "defect": "one H in an oxygen vacancy", "series": "Single H atoms in oxygen vacancies in amorphous In–Sn–Zn oxide (In:Sn:Zn = 3:1:2), from site to site", "method": "Plane-wave PAW DFT in our DFT code, at the one k-point (¼, ¼, ¼) and at the film's own fixed lattice. r²SCAN found the structures, with the middle of a smooth cutoff at 330 eV in the searches and then at 540 eV. HSE06, DD-PBE0 and HISS are single points at those structures, at 510 eV. DD-PBE0 has 1/ε∞ = 0.251 of exact exchange, by the film's calculated ε∞, and HISS is a double range-separated hybrid. An even number of electrons was relaxed without spin, and then tested for a lower magnetic state in r²SCAN, but in the hybrids only at saddles with a narrow gap. \"HSE06, relaxed\" is no single point, but has each structure converged again in HSE06. At each charge DFT relaxed starting structures about the site, and for a full shell that stayed there a learned potential proposed more. The lowest form at the site was taken, which needn't be the lowest in the cell. Where hops were searched, it then settled, step by step, into any lower minimum that it reaches with its electrons kept, either over less than 0.2 eV or, if that minimum is no hop away, by a way no higher than its lowest hop. Values are for the settled form unless they say otherwise. Only forms with the H on metal were searched, and a hydroxyl beside trapped electrons may lie lower, as one did by 1.1 eV in r²SCAN in a cell of amorphous SnO₂. Further electrons count as the defect's if a metal within 4.2 Å of the H has a good share of them, so their trap may be a new bond beside it. Some starts at −1 moved metals, an O or the H by 1 to 3 Å to make room for one, and how fast such a form arises is unknown. The learned potential followed up only the first round of those starts, and only where that gave a new or lower form. A formation energy has the Fermi level at the conduction edge, counts O from ½O₂ and H from ½H₂ at rest, and has Kumagai and Oba's correction for a charge's images. A level (q/q′) is the Fermi level at which those charges tie. Levels are counted from the same method's conduction edge in the perfect cell, with its atoms at rest, so a negative one is in the gap and a positive one in the band. That edge is at Γ, from a 2×2×2 mesh. Electrons that spread over more than a quarter of the atoms are the band's, and give no value. Atoms' shares and charges, lengths and harmonic wavenumbers are r²SCAN's. A free energy adds the ideal gas and three modes for each atom that comes or goes, and no other change in the film's vibrations or edges. To see whether the glass itself had relaxed, each full shell's form was undone, with any missing O put back in the best of up to 25 holes. A form one hop away wasn't, and may include such a gain. It's the end of one of the lowest few hops, and others may end lower. A metal counts as bonded to O and to H within 2.65 and 2.45 Å for In, 2.6 and 2.35 Å for Sn and 2.5 and 2.25 Å for Zn. A bond to O is broken or made if it passes that by 0.15 Å on both sides. Coordinates are in Å from the O, the vacant site, the H or the middle of two H.", "film's_making": "The film is modelled by 6 cubic and periodic cells of 145 atoms, with no surface and no hydrogen of their own. They're fully oxidised (In at +3, Sn at +4, Zn at +2), so no cation dopes them, and they have no carriers. A learned potential cooled each from a melt, at 30 K/ps from 1,900 to 700 K, at no pressure. Its cations began mixed at random, and cells so small can't show whether they would separate. r²SCAN relaxed the cells to zero pressure, though a cube keeps a shear stress, mostly of 1 to 2 GPa, and aged them: it put a vacancy (neutral, and +2) or a proton at each O, or a hydride beside each metal atom, relaxed, undid that and relaxed again, and kept forms that were over 0.04 eV lower with no O–O or metal–metal bond. A wider search can still find lower ones. A sputtered or ALD film isn't made so, and its structure may differ.", "known_errors": "A random sample of defects was repeated, across some tens of amorphous oxides of In or Sn with various other cations. At the same structures, 34 r²SCAN levels differed in VASP by 0.03 eV, and 70 formation energies by 0.05 (root mean squares; 2 and 4% of the gap). From each method's conduction edge, 136 levels lay on average 0.53 eV higher in r²SCAN than in the RPA with G₀W₀'s edge, and 0.38 higher in HSE06 (20 and 14% of G₀W₀'s gap). DD-PBE0's and HISS's differed from the RPA's by 2 and 4% of it (root mean squares), though their gaps are 19 and 23% wider. None of those was a one-electron level, or that of a hydroxyl's own search. The following tests are of the same methods in amorphous In–Ga–Zn oxides, and not in this film. At 34 sites r²SCAN's search was repeated with twice the effort and another seed. Of their 60 forms, 49 kept their energy within 0.05 eV. Seven came out lower, by up to 0.4 eV (about 30% of r²SCAN's gap), and four higher, by up to 0.75. Forms in five compositions were relaxed again in cells eight times as large, in r²SCAN at the lower cutoff and with no new search. Some bare vacancies then gave their electrons to the band, and fell by 0.4 to 1.5 eV (30% of r²SCAN's gap or more), so the small cell can hold forms that a film wouldn't. They were all three neutral ones whose filled level lay within 0.3 eV of the conduction edge, three of 13 from there to 0.7, and seven of nine at +1 within 0.6, but none of 13 deeper forms. With electrons kept at the defect, 39 levels moved by 0.05 eV (root mean square; 4% of that gap), and 81 formation energies by 0.06, but 20 others, in which more than five atoms move over 0.5 Å, by 0.18 (15%). Those tests were made before starts that rearrange the film were added at −1. With about twice the starts, that form's energy then stayed within 0.05 eV at 11 of 16 sites, fell at two, by up to 0.7 eV (about half of r²SCAN's gap), and rose at three, by up to 0.5. In cells eight times as large, 20 forms with two electrons trapped beside one H were relaxed again too. Five of the nine whose filled level lay over r²SCAN's conduction edge or within 0.3 eV of it gave them to the band, but none of 11 deeper ones. With their electrons kept, their levels moved by 0.05 eV (root mean square; 3% of r²SCAN's gap).", "lab_check": "Nothing that this method gives for defects in this film has been checked against measurements. Against six measured amorphous oxides with Sn or Mg, HSE06's gaps were on average 31% too narrow, and HISS's and DD-PBE0's 12 and 15% off (root mean squares). What follows is of the same method in oxides of In, Ga and Zn alone. We found no measured thermodynamic level or formation energy of this defect in an amorphous film, so those and their trends with composition are unchecked. In crystalline ZnO, r²SCAN makes H on an O site a shallow donor, as is observed. Five of hydrogen's harmonic wavenumbers in crystalline ZnO and In₂O₃ were 5.3% from measured ones in r²SCAN (root mean square, with the stretches' anharmonicity taken out), which just misses our bar of 5%. This defect's two were 8% low and 5% high. HSE06's gap of amorphous InGaZnO₄ is 21% under measured ones, and DD-PBE0's and HISS's are 8 to 9% over.", "cell": {"atoms": "In30 Sn10 Zn20 O85", "side_Å": 12.28, "film's_density_g/cm³": 6.55}, "site": "cell 3, site 88 (In4), an O that was chosen at random, apart from its cell's others", "that_O_in_the_perfect_film": {"its_metals_(and_how_many_O_each_has)": "In at 2.20 Å (6 O), In at 2.21 Å (5 O), In at 2.22 Å (6 O), In at 2.28 Å (6 O)", "Bader_charge_e": -1.32, "electron's_potential_energy_over_the_mean_at_O_eV": 0.04, "atoms_within_3.5_Å_xyz": "O 0.00 0.00 0.00; In -1.79 0.88 0.92; In 1.19 1.86 0.04; In 1.41 -1.69 0.30; In -0.16 -0.14 -2.27; O 1.66 1.15 -1.91; O -2.03 -1.13 1.63; O -0.68 2.74 0.44; O 1.34 -1.60 -2.05; O 1.94 1.21 2.05; O 0.00 -3.10 0.23; In -1.92 -2.45 -0.01; O -1.35 1.55 -2.41; O -1.72 -1.70 -2.10; O -0.99 1.22 2.86; Sn 0.63 0.20 3.26; O 3.25 -0.75 -0.08; O 1.46 -1.50 2.61"}, "cell's_gap_eV": {"r²SCAN": 1.08, "HSE06": 2.13, "DD-PBE0": 2.83, "HISS": 3.05, "HSE06, relaxed": 2.18}, "calculated_static_permittivity_in_the_correction": 14.7, "charges": [{"charge": "+1", "starting_structures": "28", "hydrogen_is": "H on metal", "hydrogen": [{"nearest_O_Å": 2.586, "its_metals": "In at 1.97 Å (5 O), In at 2.15 Å (5 O)", "Bader_charge_e": -0.52}], "from_the_chosen_site_Å": 0.56, "film's_change": {"furthest_move": "O by 0.48 Å", "bonds_made": "1 In–O"}, "atoms_within_3.5_Å_xyz": "H 0.00 0.00 0.00; In -1.35 0.91 1.12; In 0.33 -0.14 -2.12; O -1.41 -1.12 1.86; In -1.36 -2.41 0.18; In 2.10 -1.80 0.58; O 2.10 1.12 -1.55; O -0.24 2.76 0.64; O -1.20 -1.72 -1.92; In 1.74 2.28 0.21; O -0.82 1.58 -2.27; O 1.83 -1.59 -1.74; O 2.23 0.96 1.91; O 0.55 -3.02 0.52; O -3.11 1.07 0.04; O -0.52 1.24 3.05", "H's_wavenumbers_cm⁻¹": [1146, 769, 642], "formation_energy_eV": {"r²SCAN": 3.11, "HSE06": 3.11, "DD-PBE0": 3.43, "HISS": 3.81, "HSE06, relaxed": 3.15}, "of_which_the_images'_correction_in_r²SCAN_eV": 0.08, "to_add_for_a_free_energy_eV": {"for its O, against 0.2 bar of O₂": {"100 °C": -0.38}, "for its H, against 0.05 bar of H₂": {"100 °C": 0.27}, "note": "Those two gases can't be in equilibrium together. In H₂, water sets a far lower potential for O, which wasn't calculated."}}, {"charge": "0", "starting_structures": "9, of which 4 gave electrons to the conduction band", "hydrogen_is": "H on metal", "hydrogen": [{"nearest_O_Å": 2.585, "its_metals": "In at 1.92 Å (5 O), In at 2.11 Å (5 O)", "Bader_charge_e": -0.51}], "trapped_electrons": {"of_the_highest_filled_level": "Sn with 4 O has 31% (and gains 0.58 e)"}, "from_the_chosen_site_Å": 0.53, "film's_change": {"furthest_move": "O by 2.29 Å", "move_over_0.5_Å": "3 O and 1 In", "bonds_broken": "1 In–O and 2 Sn–O", "bonds_made": "1 In–O, 2 Sn–O and 1 Zn–O"}, "trapped_electrons'_Kohn–Sham_level_eV": {"r²SCAN": -0.35, "HSE06": -0.89, "DD-PBE0": -1.56, "HISS": -1.48, "HSE06, relaxed": -0.81}, "formation_energy_eV": {"r²SCAN": 6.24, "HSE06": 6.12, "DD-PBE0": 6.14, "HISS": 6.52, "HSE06, relaxed": 6.12}}, {"charge": "−1", "starting_structures": "131, of which 93 gave electrons to the conduction band, 6 trapped their charge elsewhere in the film and 5 went to another place or bonding", "hydrogen_is": "H on metal", "hydrogen": [{"nearest_O_Å": 2.704, "its_metals": "In at 1.93 Å (5 O), In at 2.38 Å (5 O)", "Bader_charge_e": -0.53}], "trapped_electrons": {"of_the_highest_filled_level": "In with 4 O has 24% (and gains 0.79 e), In with 5 O has 5% (and gains 0.16 e)", "closest_of_those_metals": "In–In at 2.99 Å, against 3.19 in the perfect film"}, "from_the_chosen_site_Å": 0.32, "film's_change": {"furthest_move": "O by 2.55 Å", "move_over_0.5_Å": "4 O", "bonds_broken": "3 In–O and 1 Sn–O", "bonds_made": "5 In–O and 1 Sn–O"}, "atoms_within_3.5_Å_xyz": "H 0.00 0.00 0.00; In 1.29 -1.40 0.30; In -0.21 0.11 -2.36; In -2.09 1.16 0.83; O 1.50 1.39 -1.77; O -1.97 -0.84 1.70; O 1.29 -1.32 -2.06; In 1.24 2.55 0.03; O -0.13 -2.84 0.30; O 1.66 1.42 1.87; In -2.03 -2.16 0.07; O -1.74 -1.46 -2.02; O -0.74 3.00 0.44; O 1.36 -1.21 2.64; O 3.20 -0.56 0.01; Sn 0.42 0.49 3.18; O -1.48 1.76 -2.42; O -1.20 1.52 2.81", "H's_wavenumbers_cm⁻¹": [1100, 782, 640], "trapped_electrons'_Kohn–Sham_level_eV": {"r²SCAN": 0.26, "HSE06": -0.11, "DD-PBE0": -0.74, "HISS": -0.43, "HSE06, relaxed": -0.25}, "formation_energy_eV": {"r²SCAN": 5.95, "HSE06": 5.74, "DD-PBE0": 5.47, "HISS": 6.09, "HSE06, relaxed": 5.71}, "of_which_the_images'_correction_in_r²SCAN_eV": 0.06, "to_add_for_a_free_energy_eV": {"for its O, against 0.2 bar of O₂": {"100 °C": -0.38}, "for its H, against 0.05 bar of H₂": {"100 °C": 0.27}, "note": "Those two gases can't be in equilibrium together. In H₂, water sets a far lower potential for O, which wasn't calculated."}}], "level_(+1/−1)_from_the_conduction_edge_eV": {"r²SCAN": 1.42, "HSE06": 1.32, "DD-PBE0": 1.02, "HISS": 1.14, "HSE06, relaxed": 1.28}, "stable_charge_at_the_conduction_edge,_before_any_hop": {"r²SCAN": "+1", "HSE06": "+1", "DD-PBE0": "+1", "HISS": "+1", "HSE06, relaxed": "+1"}, "those_methods_agree_on_it": true, "formation_energy_of_this_site's_vacancy_with_no_H,_before_any_settling_elsewhere,_by_charge_eV": {"+2": {"r²SCAN": 3.44, "HSE06": 3.47, "DD-PBE0": 4.1, "HISS": 4.5, "HSE06, relaxed": 3.54}}, "energy_of_filling_it_from_H₂,_for_each_H,_with_electrons_at_the_conduction_edge_eV": {"from charge +2 to +1": {"r²SCAN": -0.32, "HSE06": -0.36, "DD-PBE0": -0.68, "HISS": -0.69, "HSE06, relaxed": -0.39}}, "notes": ["At charge 0, in r²SCAN, the highest filled level lies over the conduction edge or within 0.6 eV of it, so in a larger cell the band may take its electrons.", "At charge −1, in r²SCAN, HSE06 and relaxed HSE06, the highest filled level lies over the conduction edge or within 0.3 eV of it, so in a larger cell the band may take its electrons.", "At charge −1, a start whose charge was trapped further off, and so doesn't count as this defect's, lay 0.6 eV lower in the search.", "At charge −1, a start in which the vacancy or its H went to another place or bonding lay 0.5 eV lower in the search.", "At charge −1, the film doesn't go back once the defect is undone, but in r²SCAN stays 1.49 eV over where it began."], "note_on_the_runs": "A run of rough relaxations has up to four, with the time of all and the steps of the longest.", "run_times": ["rough r²SCAN relaxations of a search, in our DFT code, 75 runs (145 atoms): 52 to 3,095 s each on 4 vCPUs (AMD EPYC, AMD EPYC 9755, Intel Xeon).", "relaxations with a learned potential, and not DFT, 2 runs (145 atoms): 6 s each on one shared H100.", "r²SCAN relaxation and single point, in our DFT code, 7 runs (145 atoms): 120 to 893 s each on 8 vCPUs (AMD EPYC, AMD EPYC 9755, Intel Xeon).", "single points in HSE06, DD-PBE0, HISS, with the search for lower states, in our DFT code, 6 runs (145 atoms): 39 to 124 s each on one H100.", "HSE06 relaxation and single point, in our DFT code, 6 runs (145 atoms): 21 to 57 s each on one H100.", "r²SCAN force constants by finite differences, in our DFT code, 3 runs (145 atoms): 149 to 259 s each on 8 vCPUs (AMD EPYC, AMD EPYC 9755, Intel Xeon).", "the molecule O₂ in each method, in our DFT code (2 atoms): 559 s on 8 vCPUs (Intel Xeon).", "the molecule H₂ in each method, in our DFT code (2 atoms): 128 s on 8 vCPUs (AMD EPYC).", "single points in r²SCAN, HSE06, DD-PBE0, HISS, with the search for lower states, in our DFT code (145 atoms): 116 s on one H100.", "single points in HSE06, with the search for lower states, in our DFT code (145 atoms): 33 s on one H100."]}